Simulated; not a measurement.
{"reaction": "[CuF(H₂O)₅]⁺ + F⁻ ⇌ [CuF₂(H₂O)₄] + H₂O", "what": "Binding of F⁻, to give Cu(II) with 2 × fluoride, at a net charge of 0", "ligand": {"name": "fluoride", "as_a_neutral_molecule": "HF", "SMILES_without_its_movable_protons,_and_with_its_donors_numbered": "[F-:1]"}, "about": "An equilibrium in water at 25 °C and infinite dilution, of the sort that decides what wet etches, cleans and polishes dissolve and keep in solution. A complex here has one central atom, and is given in its lowest form found, with whatever number of bound waters that has. Ions and ligands are crossed to fill series, so many of these species would really precipitate, polymerise or react further, or form too slowly to be seen, and none of that is considered.", "series": ["Binding of F⁻, to give M(II) with 2 × fluoride, at a net charge of 0", "Binding of L, with a charge of −1, to give Cu(II) with 2 × L, at a net charge of 0", "Binding of F⁻, to give Cu(II) with n × fluoride, at a net charge of +2 − n"], "method": {"solvent": "There are two models of the water, both inside a continuum. The fuller one gives each solute 12 explicit outer waters, beyond any that are bound to its centre. The other has no outer waters. The continuum has no hydrogen bonds, and hydrates small or highly charged ions too weakly, so without outer waters a reaction that neutralises charge is often too favourable by many powers of ten.", "structures": "The learned potential OrbMol-v2, with a cheap continuum and corrections from DFT, searched the number of bound waters, the donors, the protons' places, the shape and the conformation. The lowest forms were then relaxed in B3LYP-D4 by PySCF, in C-PCM water with SMD's radii, with def2-SVP on H to F, def2-TZVP on heavier atoms (less the main groups' f functions), and diffuse functions on N, chalcogens and halogens. They were ranked by their free energy in ωB97M-V, the main method, less 8 kJ/mol for each bound water, which is our estimate of its gain from outer waters. The lowest was given outer waters, as were any close second and any likely form with one or two more bound waters, which may last only among outer ones. The lowest of those was then taken, by that method and the potential's vibrations, or by DFT's own where those were in doubt. It's used in every method. The model with no outer waters uses the form from which that cluster was begun, which needn't be its own lowest. Except under its clusters, a species is described below as it is with no outer waters.", "outer_waters": "The learned potential searched about 250 arrangements of the outer waters on that form, and B3LYP-D4 relaxed the whole of the likeliest cluster in which the solute keeps its protons and ligands. Its vibrations are from one-sided differences of DFT's forces, less the potential's estimate of their anharmonic error. A solute X has the chemical potential of X(H₂O)₁₂, less that of (H₂O)₁₂ at a twelfth of the liquid's concentration. One minimum so stands for the liquid's many arrangements. Bound waters may come off as it relaxes, which leaves more than 12 outer ones, and those further ones are subtracted at water's own chemical potential. The solute's conformation isn't searched again among the waters, so it may keep an inner hydrogen bond that they would really open. A free ligand, or an ion with only water's ligands, usually has the mean of two or three independent searches. Any CCSD(T) value with outer waters is ωB97M-V's, plus what CCSD(T) changes in the reaction without them, in which each proton is for this counted as H₃O⁺ less H₂O. There is none if a species has another form among the waters.", "free_energies": "All methods share the terms for nuclear motion: a rigid rotor with B3LYP-D4's unscaled harmonic vibrations, from differences of its forces, with Grimme's free-rotor entropy for modes under about 100 cm⁻¹. Small imaginary wavenumbers, which waters' nearly free turns often give, count as real. The terms include the spin's multiplicity and the symmetry number, which for a complex and its clusters is that of its donors on the nearest ideal polyhedron, halved if it's chiral and its ligand isn't. A linear complex has the whole molecule's, if that is larger. Other forms, conformers and orbital degeneracy aren't counted. Solutes are at 1 mol/L, and water is the pure liquid.", "energies": "Final energies are single points by PySCF, in the def2-TZVPD basis with density fitting, in SMD's continuum of water at 25 °C, with SMD18's radii for Br and I and at least 2 Å for each metal. Elements past Kr have def2's scalar-relativistic core potentials, and there is no other relativity, no spin–orbit coupling and no counterpoise correction. The second continuum is C-PCM, with 1.2 times the van der Waals radii (1.32 Å for H, and at least 2.4 Å for metals) and no surface tensions. The values in a vacuum are on the same structures. There most ions with two or more negative charges don't bind their last electrons, which only the basis holds in. Open shells are unrestricted. Several fillings of the centre's open shell were tried where its levels lie close.", "water": "With outer waters, a water molecule's chemical potential is the step from (H₂O)₁₂ to (H₂O)₁₃, by the means of about 16 searches of each. Without them, it's that of one molecule in the continuum, at 55.34 mol/L.", "properties": "Charges, spins and Wiberg's bond orders are of ωB97M-V's orbitals in SMD, in intrinsic atomic orbitals that are built on the free atoms' Hartree–Fock orbitals. The frontier levels are that calculation's too, where the lowest empty one is often a diffuse state, and the dipole is about the centre of mass.", "tests": "Of 464 species that were searched again with twice the starts, 13 came out over 14 kJ/mol lower with outer waters, which is 2.5 powers of ten in a constant, and 13 as much higher. The largest fall was 25 kJ/mol. Of 925 searches of outer waters on ions that had several, 1 ended over 25 kJ/mol above their middle one, or the lower of two. Such a stray is left out, but wouldn't be noticed in a complex with a ligand, which nearly always has only one. In 189 reactions with no outer waters, ωB97M-V/def2-QZVPPD was 2.9 kJ/mol from the main method on average (4.2% of their free energies' mean size). In 189 reactions with no outer waters, ωB97M-V by Psi4 was 0.9 kJ/mol from the main method on average (1.3% of their free energies' mean size).", "runs": "The runs below include those on rival forms, whose warnings needn't apply to the forms that are used."}, "doubts": ["Some of these results are doubtful; see the notes after them."], "results": [{"model": "with 12 outer waters", "equation": "[CuF(H₂O)₅]⁺ + F⁻ ⇌ [CuF₂(H₂O)₄] + H₂O", "known_error": "Against 553 binding constants that were measured, or follow from measured constants, ωB97M-V's values with 12 outer waters were 2.5 powers of ten off on average (50% of their mean size), with a mean error of +1.8. The other methods' average misses were: PBE0-D3(BJ) 3.3, r²SCAN-D4 2.9, CCSD(T) 2.5 (on 131). Between like-charged cases that differ only in the ion or the ligand, the 2741 changes were off by 67% of their measured mean size, and 92% of the 1754 of a power of ten or more had the right sign. Within one oxidation state, the 2708 changes were off by 67% of their measured mean size, and 92% of the 1736 of a power of ten or more had the right sign. The check of ωB97M-V, whose marks were 2 powers of ten, 50% and 85%, was missed. For the 270 with a ligand that we class, like this one, as binding by one donor, the mean error was +0.3, with a standard deviation of 1.9. For the 47 with this case's charges, the mean error was +0.0, with a standard deviation of 2.1. For the 59 with this ion, the mean error was +2.8, with a standard deviation of 2.0. For the 44 with this ligand, the mean error was +0.1, with a standard deviation of 1.5.", "scatter": "Independent searches of one solute's outer waters scatter by about 6 kJ/mol, which here is a standard deviation of about 1.5 in the value.", "log₁₀ K of binding": {"ωB97M-V": -1.0, "PBE0-D3(BJ)": -1.4, "r²SCAN-D4": -1.6}, "agreement": "The 3 methods agree in sign, and span 0.6, or 60% of ωB97M-V's value. They share the structures and the model of the water, whose errors aren't in that spread."}, {"model": "with no outer waters", "equation": "[CuF(H₂O)₅]⁺ + F⁻ ⇌ [CuF₂(H₂O)₄] + H₂O", "known_error": "Against 553 binding constants that were measured, or follow from measured constants, ωB97M-V's values with no outer waters were 9.3 powers of ten off on average (185% of their mean size), with a mean error of +9.3. The other methods' average misses were: PBE0-D3(BJ) 10.0, r²SCAN-D4 10.1, LC-ωPBE-D3(BJ) 10.4, CCSD(T) 9.1 (on 188). Between like-charged cases that differ only in the ion or the ligand, the 2741 changes were off by 121% of their measured mean size, and 93% of the 1754 of a power of ten or more had the right sign. Within one oxidation state, the 2708 changes were off by 120% of their measured mean size, and 93% of the 1736 of a power of ten or more had the right sign. The check of ωB97M-V, whose marks were 2 powers of ten, 50% and 85%, was missed. For the 270 with a ligand that we class, like this one, as binding by one donor, the mean error was +6.9, with a standard deviation of 5.1. For the 47 with this case's charges, the mean error was +7.4, with a standard deviation of 4.2. For the 59 with this ion, the mean error was +9.6, with a standard deviation of 5.4. For the 44 with this ligand, the mean error was +14.4, with a standard deviation of 3.7.", "log₁₀ K of binding": {"ωB97M-V": 13.3, "PBE0-D3(BJ)": 13.0, "r²SCAN-D4": 14.2, "LC-ωPBE-D3(BJ)": 12.3}, "agreement": "The 4 methods agree in sign, and span 1.9, or 14% of ωB97M-V's value. They share the structures and the model of the water, whose errors aren't in that spread.", "in_another_continuum": {"ωB97M-V in C-PCM": 14.6}}], "free_energy's_parts_kJ_per_mol": {"ωB97M-V energy in a vacuum": -602.4, "ωB97M-V SMD solvation": 532.6, "B3LYP-D4 nuclear motion, with spin and symmetry": -6.0, "total with no outer waters": -75.9, "ωB97M-V change to the model with outer waters": 81.4, "total with 12 outer waters": 5.5}, "species": [{"species": "[CuF(H₂O)₅]⁺", "spin": "doublet", "spins_tried": ["doublet"], "ωB97M-V_⟨S²⟩": 0.751, "coordination_number": 6, "shape": "octahedral", "opposite_each_other": ["F and H₂O", "H₂O and H₂O", "H₂O and H₂O"], "bonds_to_the_centre": [{"donor": "F", "B3LYP-D4_lengths_Å": [1.868], "ωB97M-V_bond_orders": [0.27]}, {"donor": "H₂O", "B3LYP-D4_lengths_Å": [2.019, 2.092, 2.093, 2.34, 2.341], "ωB97M-V_bond_orders": [0.16, 0.14, 0.14, 0.07, 0.07]}], "ωB97M-V_charges_e": {"Cu": 1.48, "F": -0.82, "H₂O, on average": 0.07}, "ωB97M-V_spin_on_the_centre": 0.8, "most_positive_proton": {"on": "O", "ωB97M-V_charge_e": 0.44, "B3LYP-D4_bond_length_Å": 0.972}, "ωB97M-V_levels_eV": {"highest filled": -10.78, "lowest empty": -0.503}, "ωB97M-V_dipole_D": 8.16, "ωB97M-V_SMD_solvation_energy_kJ_per_mol": -352.8, "B3LYP-D4_zero_point_energy_kJ_per_mol": 321.4, "symmetry_number": 4, "searched": {"relaxations by the learned potential": 264, "constitutions ranked by DFT": 14, "forms that DFT began to relax": 7}, "other_forms": [{"form": "[CuF(H₂O)₄]⁺", "spin": "doublet", "shape": "square pyramidal", "donors": {"F": 1, "H₂O": 4}, "free_energy_above_it_with_no_outer_waters_kJ_per_mol": {"ωB97M-V": 1.8, "PBE0-D3(BJ)": -1.1, "r²SCAN-D4": 2.1, "LC-ωPBE-D3(BJ)": -4.0}}, {"form": "[CuF(H₂O)₃]⁺", "spin": "doublet", "shape": "square planar", "donors": {"F": 1, "H₂O": 3}, "free_energy_above_it_with_no_outer_waters_kJ_per_mol": {"ωB97M-V": 12.8, "PBE0-D3(BJ)": 7.0, "r²SCAN-D4": 14.2, "LC-ωPBE-D3(BJ)": 1.8}}], "its_clusters_with_outer_waters": [{"hydrogen_bonds_given_to_the_outer_waters": 10, "hydrogen_bonds_taken_from_them": 6, "ωB97M-V_charge_on_them_e": 0.3, "B3LYP-D4_bonds_to_the_centre_Å": {"F": [1.966], "H₂O": [1.991, 2.027, 2.038, 2.396, 2.483]}, "ωB97M-V_chemical_potential_less_that_with_no_outer_waters_kJ_per_mol": -30.3}]}, {"species": "F⁻", "spin": "singlet", "ωB97M-V_most_negative_donor's_charge_e": -1.0, "ωB97M-V_levels_eV": {"highest filled": -10.196, "lowest empty": 3.901}, "ωB97M-V_dipole_D": 0.0, "ωB97M-V_SMD_solvation_energy_kJ_per_mol": -358.7, "B3LYP-D4_zero_point_energy_kJ_per_mol": 0.0, "symmetry_number": 1, "its_clusters_with_outer_waters": [{"hydrogen_bonds_given_to_the_outer_waters": 0, "hydrogen_bonds_taken_from_them": 5, "ωB97M-V_charge_on_them_e": -0.36, "ωB97M-V_chemical_potential_less_that_with_no_outer_waters_kJ_per_mol": -73.5}, {"hydrogen_bonds_given_to_the_outer_waters": 0, "hydrogen_bonds_taken_from_them": 4, "ωB97M-V_charge_on_them_e": -0.35, "ωB97M-V_chemical_potential_less_that_with_no_outer_waters_kJ_per_mol": -68.4}, {"hydrogen_bonds_given_to_the_outer_waters": 0, "hydrogen_bonds_taken_from_them": 4, "ωB97M-V_charge_on_them_e": -0.33, "ωB97M-V_chemical_potential_less_that_with_no_outer_waters_kJ_per_mol": -70.5}]}, {"species": "[CuF₂(H₂O)₄]", "spin": "doublet", "spins_tried": ["doublet"], "ωB97M-V_⟨S²⟩": 0.751, "coordination_number": 6, "shape": "octahedral", "opposite_each_other": ["F and F", "H₂O and H₂O", "H₂O and H₂O"], "bonds_to_the_centre": [{"donor": "F", "B3LYP-D4_lengths_Å": [1.877, 1.877], "ωB97M-V_bond_orders": [0.24, 0.23]}, {"donor": "H₂O", "B3LYP-D4_lengths_Å": [2.236, 2.243, 2.259, 2.261], "ωB97M-V_bond_orders": [0.1, 0.1, 0.09, 0.09]}], "ωB97M-V_charges_e": {"Cu": 1.49, "F, on average": -0.84, "H₂O, on average": 0.05}, "ωB97M-V_spin_on_the_centre": 0.81, "most_positive_proton": {"on": "O", "ωB97M-V_charge_e": 0.424, "B3LYP-D4_bond_length_Å": 0.971}, "ωB97M-V_levels_eV": {"highest filled": -10.465, "lowest empty": 0.035}, "ωB97M-V_dipole_D": 4.1, "ωB97M-V_SMD_solvation_energy_kJ_per_mol": -148.1, "B3LYP-D4_zero_point_energy_kJ_per_mol": 257.3, "symmetry_number": 8, "searched": {"relaxations by the learned potential": 264, "constitutions ranked by DFT": 16, "forms that DFT began to relax": 8}, "other_forms": [{"form": "[CuF₂(H₂O)₃]", "spin": "doublet", "shape": "square pyramidal", "donors": {"F": 2, "H₂O": 3}, "free_energy_above_it_with_no_outer_waters_kJ_per_mol": {"ωB97M-V": -4.4, "PBE0-D3(BJ)": -8.4, "r²SCAN-D4": -4.5, "LC-ωPBE-D3(BJ)": -11.9}}, {"form": "[CuF₂(H₂O)₂]", "spin": "doublet", "shape": "square planar", "donors": {"F": 2, "H₂O": 2}, "free_energy_above_it_with_no_outer_waters_kJ_per_mol": {"ωB97M-V": -1.0, "PBE0-D3(BJ)": -8.3, "r²SCAN-D4": -1.4, "LC-ωPBE-D3(BJ)": -13.9}}], "B3LYP-D4_harmonic_wavenumbers_cm⁻¹": "61i 46i 25i 55 74 77 81 88 106 120 126 131 184 186 223 231 233 363 379 382 386 436 449 452 463 476 511 1568 1569 1572 1574 3757 3759 3760 3761 3835 3836 3837 3838", "B3LYP-D4_atoms_Å": "Cu 0.000 0.000 0.000; F 1.559 0.968 0.394; F -1.558 -0.970 -0.392; O 0.947 -0.708 -1.925; O -0.912 0.689 1.951; O 0.876 -1.775 1.039; O -0.867 1.793 -1.032; H 1.535 -1.472 1.684; H 1.587 -0.050 -2.240; H -1.862 0.861 1.852; H -1.443 1.523 -1.765; H -0.533 1.544 2.209; H -0.170 2.327 -1.448; H 0.294 -0.778 -2.640; H 0.210 -2.243 1.568", "forms_compared_with_outer_waters": {"about": "Each is from its own search, and as DFT left it. Their free energies are by ωB97M-V and the learned potential's vibrations, and are unsure by about 10 kJ/mol. ", "forms": [{"form": "[CuF₂(H₂O)₄]", "spin": "doublet", "shape": "octahedral", "donors": {"F": 2, "H₂O": 4}, "free_energy_kJ_per_mol": 0}, {"form": "[CuF₂(H₂O)₃]", "spin": "doublet", "shape": "square pyramidal", "donors": {"F": 2, "H₂O": 3}, "free_energy_kJ_per_mol": 2}]}, "its_clusters_with_outer_waters": [{"hydrogen_bonds_given_to_the_outer_waters": 8, "hydrogen_bonds_taken_from_them": 8, "ωB97M-V_charge_on_them_e": 0.07, "B3LYP-D4_bonds_to_the_centre_Å": {"F": [1.947, 1.968], "H₂O": [2.011, 2.024, 2.462, 2.512]}, "ωB97M-V_chemical_potential_less_that_with_no_outer_waters_kJ_per_mol": -28.7}], "the_first_cluster's_B3LYP-D4_atoms_Å": "Cu 0.000 0.000 0.000; F 1.827 0.561 0.367; F -1.866 -0.516 -0.350; O 0.487 -0.692 -1.824; O -0.475 0.579 1.881; O 0.530 -2.204 1.083; O -0.489 2.242 -0.892; H 1.261 -1.952 1.687; H 1.431 -0.582 -2.126; H -1.363 0.218 2.134; H -1.341 2.117 -1.363; H -0.552 1.569 1.914; H 0.159 2.558 -1.568; H -0.082 -0.342 -2.566; H -0.204 -2.548 1.635; O -2.275 -3.168 -0.608; H -2.193 -2.187 -0.581; H -1.394 -3.449 -0.941; O 1.406 3.046 -2.699; H 1.522 4.007 -2.720; H 2.206 2.698 -2.236; O -1.018 0.275 -3.821; H -1.779 0.657 -3.318; H -1.398 -0.429 -4.367; O -2.920 -0.603 2.126; H -2.663 -1.529 2.330; H -2.784 -0.556 1.155; O -2.800 1.277 -2.051; H -2.655 0.563 -1.387; H -3.760 1.498 -2.048; O 3.381 1.772 -1.303; H 2.836 1.365 -0.576; H 4.176 2.140 -0.889; O 0.448 -3.493 -1.336; H 0.621 -3.218 -0.406; H 0.440 -2.621 -1.781; O -1.881 -3.198 2.102; H -2.104 -3.352 1.147; H -2.047 -4.036 2.559; O 2.653 -0.952 2.373; H 2.455 -0.322 1.637; H 3.527 -1.317 2.169; O 2.983 -0.466 -2.795; H 3.543 -1.202 -2.504; H 3.325 0.326 -2.317; O -5.472 1.981 -2.114; H -5.814 2.235 -1.242; H -6.052 1.257 -2.400; O -0.668 3.256 1.594; H 0.138 3.737 1.833; H -0.578 3.053 0.627"}], "notes_on_the_results": {"doubts": ["[CuF₂(H₂O)₄]: In a cluster with outer waters: It has an imaginary wavenumber of 119i cm⁻¹, which was counted as real, so it may not be a minimum."]}, "run_times": ["a search by a learned potential (OrbMol-v2, with a cheap continuum), with single points by B3LYP-D4 in C-PCM water in PySCF, 3 runs (3 to 18 atoms): 18 to 210 s each on 8 vCPUs (AMD EPYC).", "relaxation of the likeliest forms by B3LYP-D4 in C-PCM water, in PySCF, 3 runs (14 to 17 atoms): 111 to 400 s each on 8 vCPUs (AMD EPYC, Intel Xeon).", "a search by a learned potential (OrbMol-v2, with a cheap continuum), with single points and forces by B3LYP-D4 in C-PCM water in PySCF, 2 runs (15 to 17 atoms): 148 to 161 s each on 8 vCPUs (AMD EPYC, Intel Xeon).", "relaxation of the likeliest forms by B3LYP-D4 in C-PCM water, in PySCF, 2 runs (3 to 9 atoms): 17 to 165 s each on 4 vCPUs (AMD EPYC).", "vibrations by B3LYP-D4 in C-PCM water, in PySCF, 3 runs (3 to 11 atoms): 5 to 295 s each on 4 vCPUs (AMD EPYC, Intel Xeon).", "def2-TZVPD single points in PySCF, in four functionals in SMD water, and in ωB97M-V also in C-PCM and a vacuum, 12 runs (1 to 17 atoms): 8 to 445 s each on 4 vCPUs (AMD EPYC, Intel Xeon).", "vibrations by B3LYP-D4 in C-PCM water, in PySCF, 4 runs (12 to 17 atoms): 104 to 279 s each on 16 vCPUs (AMD EPYC, Intel Xeon).", "a search of outer waters by a learned potential (OrbMol-v2, with a cheap continuum), 6 runs (37 to 53 atoms): 409 to 1,489 s each on 32 vCPUs (AMD EPYC, Intel Xeon).", "relaxation with outer waters by B3LYP-D4 in C-PCM water, in PySCF, 6 runs (37 to 53 atoms): 219 to 1,077 s each on 16 vCPUs (AMD EPYC, Intel Xeon).", "vibrations with outer waters by B3LYP-D4 in C-PCM water, in PySCF, 9 runs (37 to 53 atoms): 590 to 1,864 s each on 32 vCPUs (AMD EPYC).", "def2-TZVPD single points in PySCF, in three functionals in SMD water, 3 runs (48 to 53 atoms): 939 to 1,526 s each on 16 vCPUs (AMD EPYC, Intel Xeon).", "single point by B3LYP-D4 in C-PCM water, in PySCF (1 atoms): 10 s on 4 vCPUs (AMD EPYC).", "def2-TZVPD single points in PySCF, in three functionals in SMD water, 3 runs (37 atoms): 510 to 528 s each on 8 vCPUs (AMD EPYC)."]}